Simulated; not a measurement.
{"formula": "MnBr2", "space_group": "P-3m1", "property": "an error bar on a formation energy", "method": {"name": "BEEF-vdW's ensemble, starting from the crystal as relaxed in r²SCAN+U+rVV10 (U = 1.7 eV on Mn)", "program": "VASP 6.6.1", "settings": {"compare": "elements"}, "run_in": "BEEF-vdW", "as_run": ["Energies in BEEF-vdW, by VASP. Each spread is one standard deviation over its ensemble of functionals, with the structures and densities held.", "The crystal was relaxed again in BEEF-vdW, from its ground state's magnetic order, and its volume grew by 10.3%."], "by_quantity": ["formation energy: BEEF-vdW, with its ensemble's spread"], "in_general": "The crystal, its elements and competing phases are relaxed in BEEF-vdW, a trained functional with an ensemble of variants (Wellendorff et al., 2012). Of our 124 nonmagnetic compounds, 65% had a measured enthalpy within one spread. BEEF-vdW's formation enthalpies were 0.18 eV per atom too shallow for insulators, 0.12 for carbides, nitrides and borides, and about right for intermetallics. The spread misses errors that all variants share, as in NiO. VASP gives the energies, their parts, forces and stresses, and ASE makes the ensemble's members from the parts. Our own scripts step the structures to their minima, take differences between phases, and work out the members' spread and shares."}, "notes": ["Energies in BEEF-vdW, by VASP. Each spread is one standard deviation over its ensemble of functionals, with the structures and densities held.", "It wasn't set against any competing phase.", "BEEF-vdW is run without the Hubbard U that the ground state had on Mn, so a partly filled shell's gap may shrink or close.", "All the ensemble's functionals are GGAs, so its spread leaves out what a U or exact exchange would do to d or f electrons with moments. Our 124 test compounds had no moments."], "caution": "Some of these results are doubtful; see the notes after them.", "structure": {"cell": {"a": 3.861, "c": 6.243}, "sites": [["Mn", "1a", 0, 0, 0], ["Br", "2d", "1/3", "2/3", 0.243]], "relaxed_in": "r²SCAN+U+rVV10 (U = 1.7 eV on Mn)", "starting_structure": "a calculated one from the Materials Project"}, "values": {"formation_energy_in_BEEF-vdW_in_eV_per_atom": "-0.943 (relaxed again to a volume 10% larger than its ground state's)", "spread_of_the_formation_energy_over_BEEF-vdW's_ensemble_in_eV_per_atom": "0.186 (relaxed again to a volume 10% larger than its ground state's)"}, "notes_on_the_results": {"notes": ["The crystal was relaxed again in BEEF-vdW, from its ground state's magnetic order, and its volume grew by 10.3%.", "Formation energy: −0.943 eV per atom, with a spread of 0.186, from α-Mn (space group I-43m, taken as ferrimagnetic, unlike the real metal) and solid Br₂ (space group Cmce).", "In BEEF-vdW the crystal relaxed again to a volume 10% larger than its ground state's. So a difference from a value for the ground state's structure may be partly the structure's."], "on_the_method": {"uncertainty_of_the_calculation": {"formation energy": "0.19 eV per atom"}}}, "run_times": {"this_calculation": ["VASP, BEEF-vdW single point (6 atoms, 36 k-points, spin-polarised, light settings): 42 s on 16 vCPUs (AMD EPYC).", "The learned potential PET-OMat, finite-difference Hessian to precondition DFT's relaxation, 2 runs (6 atoms): 9 to 10 s each on 4 vCPUs (Intel Xeon).", "VASP, BEEF-vdW relaxation, 2 runs (6 atoms, spin-polarised): 2.9 min (36 k-points, 5 steps) and 3.8 min (144 k-points, 3 steps) on 16 vCPUs (AMD EPYC).", "VASP, BEEF-vdW single point with its error ensemble, 2 runs (144 k-points): 30 s (4 atoms) and 1.8 min (6 atoms, spin-polarised) on 16 vCPUs (AMD EPYC).", "VASP, BEEF-vdW single point with its error ensemble (29 atoms, 6×6×6 k-mesh, spin-polarised): 30 min on 32 vCPUs (AMD EPYC).", "Together these used 19 vCPU-hours."]}}